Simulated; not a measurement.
{"formula": "NaIn5Br6", "space_group": "C2/m", "property": "orbital make-up of the electronic states", "method": {"name": "r²SCAN+rVV10, with Löwdin's projections of the states", "program": "our DFT code", "known_error": "In our tests on 61 crystals, our DFT code and VASP agreed within 0.05 eV on a centre and 1 point on a share nine times in ten, but another choice of orbitals often changes a share by 10 to 60% of itself, and typically moves a centre by 0.1 eV, or by 0.3 for an early metal's d and 0.7 for a metal's p."}, "notes": ["Our DFT code projects the states on free atoms' orbitals, made orthogonal by Löwdin's method, and our own script averages over energy, so counts and shares are approximate.", "A shell's centre is the mean energy of the middle 80% of its filled states, over all its element's atoms, and its marks are the means around their 10% and 90% points. Its count includes its share of the bonds, so a formally empty shell has one too.", "Energies are from the valence-band top, and states are counted down to −17 eV. A shell may have gaps between its marks, so its centre is a mean and needn't be a level. Weight in a distant band can pull a mark far out, and the centre too.", "The shares of the highest filled and the lowest empty state are means over any states that are degenerate with them. Those within 0.3 eV can differ, since a flatter band nearby can outweigh that state.", "The rest of the states lies in shells that aren't named, such as most elements' outer s, or in no orbital, as between the atoms. Most metals' empty p shells aren't projected on, so their neighbours' counts and shares take in part of that weight.", "These states are calculated without spin–orbit coupling, which would split Br 4p and In 5p.", "The remaining notes are on the crystal's structure and ground state.", "The gap of a halide in r²SCAN+rVV10 is typically 25 to 35% too narrow, by our tests."], "caution": "The crystal's structure or ground state is in some doubt; see the notes after the results.", "structure": {"cell": {"a": 8.271, "b": 11.753, "c": 7.918, "beta": 101.97}, "sites": [["Na", "2a", 0, 0, 0], ["In", "2d", 0, 0.5, 0.5], ["In", "4g", 0, 0.3561, 0], ["In", "4h", 0, 0.1981, 0.5], ["Br", "4i", 0.1916, 0, 0.6933], ["Br", "8j", 0.205, 0.1659, 0.2048]], "relaxed_in": "r²SCAN+rVV10", "starting_structure": "a calculated one from the Alexandria database"}, "values": {"filled_shells": {"In 5s": {"electrons_per_atom": 1.8, "centre_eV": -3.25, "lower_mark_eV": -5.6, "upper_mark_eV": -0.6}, "In 5p": {"electrons_per_atom": 1.0, "centre_eV": null, "lower_mark_eV": null, "upper_mark_eV": -1.4}, "Br 4p": {"electrons_per_atom": 5.4, "centre_eV": -3.09, "lower_mark_eV": -4.8, "upper_mark_eV": -1.6}}, "shares_within_0.3_eV_of_the_valence_band_top_percent": {"In 5s": 52, "Br 4p": 41, "In 5p": 5, "the rest": 2}, "shares_within_0.3_eV_of_the_conduction_band_bottom_percent": {"In 5p": 78, "Br 4p": 8, "In 5s": 4, "the rest": 11}, "shares_of_the_highest_filled_state_percent": {"In 5s": 57, "Br 4p": 38, "In 5p": 2, "the rest": 2}, "shares_of_the_lowest_empty_state_percent": {"In 5p": 80, "Br 4p": 8, "the rest": 12}}, "ground_state": {"method": "r²SCAN+rVV10", "program": "our DFT code", "energy_above_hull_meV_per_atom": 50, "magnetic_order": "none"}, "notes_on_the_results": {"notes": ["Part of In 5p lies far down, among the s bands, which pull its lower mark down to −15.0 eV, and can pull its centre too, which comes out at −4.67 eV, so neither is given as a value.", "The remaining notes are on the crystal's structure and ground state.", "The crystal's relaxation moved far from the starting structure."]}, "run_times": {"this_property": ["Our DFT code, r²SCAN+rVV10 single point with density of states (12 atoms, 4×4×4 k-mesh, 567-point k-mesh for the density of states): 49 s on 16 vCPUs (Intel Xeon)."]}}